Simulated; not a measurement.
{"case": "Pd in place of Ti at the interface of TiSi(111) on Si(001)", "method": "The results below are calculated by density functional theory, and not measured. Each follows the name of its functional. The learned potential PET-MAD relaxed 251 starting structures. From its lowest and undistorted sites, r²SCAN in our DFT code (PAW, 500 eV, Gaussian smearing of 0.1 eV) relaxed 23 to 0.02 eV/Å on a shifted 3×2 k-mesh, and gave the listed sites' values on 6×4. The slab has a dipole correction. Its two ends are held, at the distance that PET-MAD's relaxation or else the clean cell gave, unless r²SCAN's stress across it was over 0.3 GPa and so reset that. HSE06, also in our DFT code, ran on the whole cell at r²SCAN's structures. Its value is its difference from r²SCAN on 3×2, added to r²SCAN's. Taking that on 2×1 instead moves the energies and shifts that are given by up to 0.03 eV. For 4 of HSE06's sites our DFT code warned that a state with a gap or unpaired electrons might lie lower, which wasn't pursued. Band edges are the bulk crystal's in the same functional, placed in the cell by the potential at its atoms. For the lower density, only each region's lowest site, and any undistorted rival of a distorted one, were relaxed again by r²SCAN in a wider cell, with spin where they had it and values on 2×3. The meshes leave a change of under about 0.03 eV between the densities unresolved. A site has spin only where a moment is given. Nothing has spin–orbit coupling.", "check_against_measurements": "This method failed its check against measurements: r²SCAN missed 14 segregation and partition energies at silicides and germanides by 0.46 eV (root mean square), against 0.28 eV for guessing zero, though nearly all of those rest on one study each and about half weren't at equilibrium. Its shifts at the lowest site missed 22 measured changes in the effective barrier, mostly at unknown densities of dopant, by 0.26 eV, against 0.29 eV for guessing no change, and had the right sign for only 11 of the 15 that were 0.1 eV or more. No measurement tested the segregation energy from the semiconductor's interior, which site is lowest, the barriers themselves, or any value in HSE06 or at the lower density.", "numerical_checks": "In 24 cases at contacts, r²SCAN single points in VASP came within 0.08 eV of our DFT code's for one segregation energy each and any shift, and a finer k-mesh moved those by up to 0.04 eV. A longer search found no lower site for that energy but for a form of Se in Si that only a dense sheet can take. A slab thinner by a fifth moved four dopants' energies at one contact by up to 0.07 eV from the semiconductor's interior and 0.13 eV from the metal's.", "limits": "This is one ordered interface at 0 K, with one dopant atom in each cell. It has no steps, dislocations, vacancies, clusters or second phases, which can dominate a real sample, and nothing tests whether so much of the dopant would dissolve.", "interface": "Calculated figures here are r²SCAN's, unless another method is named. TiSi (FeB type, space group Pnma, with a = 6.51, b = 3.63 and c = 4.99 Å before straining) is laid with its (111) face on Si(001), and its [1 0 −1] direction along the semiconductor's [1 0 0]. The semiconductor has r²SCAN's own lattice, and the contact is strained to fit it, by −0.3% along that direction and +1.3% across it, with a shear strain of 2.8%. This orientation was picked because it fits a small cell, and needn't be the one in which a real film grows. The Si ends in a plane of 6 Si, with 1 bond between those atoms. The next plane has 3 Si, and the one over it 4 Ti and 2 Si. The bonds from the semiconductor to the contact, up to 1.2 times the sum of the covalent radii, are 14 Si–Ti of 2.57 to 3.15 Å and 7 Si–Si of 2.34 to 2.54 Å. The slab has 29 Å of the semiconductor under 16 Å of the contact. The contact's far face is held on the strained crystal's sites, and is bare. Hydrogen closes every bond of the semiconductor's far face. The learned potential PET-MAD searched over where each crystal ends and how the two lie, with single atoms of Ti and Si added or removed, and r²SCAN relaxed 10 of its lowest structures. The lowest of those was taken. Short anneals with that potential then found no lower arrangement of the same atoms. The search may have missed a lower structure, and kept only abrupt ones, so any mixing or further reaction of the two crystals is left out. The structure wasn't compared with a measured one.", "definitions": "The segregation energy is that of the cell with Pd on the lowest site found at the interface, less that with it on the lowest found in one side's interior, both in place of Ti. It is negative where the dopant prefers the interface, which reaches from about 3.9 Å under the boundary to 3.5 Å over it. The boundary is the height at which Si, below, meets TiSi. The energies in sites count from that lowest site at the interface. Every cell is neutral and has one dopant, so in an interior too the dopants form a sheet. Its carriers can pass to the other side, 1 to 2 nm away, so that reference isn't a bulk crystal's at a set Fermi level. The shift is the doped cell's barrier for electrons less the clean cell's, from the electrostatic potential at the deep atoms of each side, so that it includes any band bending in the first 1 to 2 nm. The barrier for holes changes by as much the other way. A barrier lies between the Fermi level and a band edge of bulk Si, and is negative where the Fermi level is in that band. Pd was also tried in place of Si or as an interstitial, with DFT only where the potential put that near the lowest. Sites that replace different atoms are compared at the chemical potentials that the crystals Si and TiSi set.", "warnings": ["Some of these results are doubtful; see the notes after them."], "dopant_density_in_1e14_per_cm2": 1.12, "segregation_energy_eV": {"from the interior of TiSi": {"r2SCAN": -0.98, "HSE06": -1.01}}, "electron_barrier_shift_eV": {"r2SCAN": 0.04, "HSE06": 0.04}, "lowest_site_at_the_interface": {"relaxed_in": "r2SCAN", "place": "the second atomic layer of TiSi", "sort": "in place of Ti", "height_over_the_boundary_A": 1.5, "neighbours": "6 Si at 2.38 to 3.05 Å and 4 Ti at 2.97 to 3.25 Å", "replaces_atom": 149}, "barriers_eV": {"r2SCAN": {"clean": {"for electrons": 0.38, "for holes": 0.4}, "doped": {"for electrons": 0.42, "for holes": 0.36}}, "HSE06": {"clean": {"for electrons": 0.52, "for holes": 0.63}, "doped": {"for electrons": 0.56, "for holes": 0.59}}}, "at_a_lower_density_in_r2SCAN": {"dopant_density_in_1e14_per_cm2": 0.56, "segregation_energy_eV": {"from the interior of TiSi": -0.95}, "electron_barrier_shift_eV": 0.03, "neighbours_at_the_interface": "7 Si at 2.37 to 3.20 Å and 5 Ti at 2.94 to 3.30 Å"}, "over_all_sorts_of_site_in_r2SCAN": {"lowest_sort": {"at the interface": "in place of Si", "inside Si": "as an interstitial", "inside TiSi": "in place of Ti"}, "segregation_energy_eV": {"from the interior of Si": -2.07, "from the interior of TiSi": -1.5}, "electron_barrier_shift_eV": 0.11}, "sites": [{"relaxed_in": "r2SCAN", "place": "the interior of Si", "sort": "as an interstitial", "height_over_the_boundary_A": -14.1, "neighbours": "10 Si at 2.45 to 2.77 Å", "counts_as_the_interface": false, "energy_eV": {"r2SCAN": 1.56}}, {"relaxed_in": "r2SCAN", "place": "the interior of Si", "sort": "as an interstitial", "height_over_the_boundary_A": -12.7, "neighbours": "10 Si at 2.45 to 2.77 Å", "counts_as_the_interface": false, "energy_eV": {"r2SCAN": 1.56}}, {"relaxed_in": "r2SCAN", "place": "the first atomic layer of Si", "sort": "in place of Si", "height_over_the_boundary_A": -0.4, "neighbours": "5 Si at 2.38 to 2.54 Å and 2 Ti at 2.86 to 3.07 Å", "replaces_atom": 126, "counts_as_the_interface": true, "energy_eV": {"r2SCAN": -0.52, "HSE06": -0.42}, "electron_barrier_shift_eV": {"r2SCAN": 0.11, "HSE06": 0.13}}, {"relaxed_in": "r2SCAN", "place": "the second atomic layer of TiSi", "sort": "in place of Ti", "height_over_the_boundary_A": 1.0, "neighbours": "7 Si at 2.44 to 2.85 Å and 4 Ti at 3.03 to 3.42 Å", "replaces_atom": 163, "counts_as_the_interface": true, "energy_eV": {"r2SCAN": 0.13}, "electron_barrier_shift_eV": {"r2SCAN": -0.05}}, {"relaxed_in": "r2SCAN", "place": "the second atomic layer of TiSi", "sort": "in place of Ti", "height_over_the_boundary_A": 1.5, "neighbours": "6 Si at 2.38 to 3.05 Å and 4 Ti at 2.97 to 3.25 Å", "replaces_atom": 149, "counts_as_the_interface": true, "energy_eV": {"r2SCAN": 0.0, "HSE06": 0.0}, "electron_barrier_shift_eV": {"r2SCAN": 0.04, "HSE06": 0.04}}, {"relaxed_in": "r2SCAN", "place": "the third atomic layer of TiSi", "sort": "in place of Ti", "height_over_the_boundary_A": 1.8, "neighbours": "6 Si at 2.41 to 2.95 Å and 4 Ti at 2.86 to 3.32 Å", "replaces_atom": 146, "moved_off_that_site_A": 0.5, "counts_as_the_interface": true, "energy_eV": {"r2SCAN": 0.24}, "electron_barrier_shift_eV": {"r2SCAN": 0.03}}, {"relaxed_in": "r2SCAN", "place": "the second atomic layer of TiSi", "sort": "in place of Ti", "height_over_the_boundary_A": 2.0, "neighbours": "7 Si at 2.38 to 3.14 Å and 6 Ti at 2.83 to 3.29 Å", "replaces_atom": 162, "moved_off_that_site_A": 0.5, "counts_as_the_interface": true, "energy_eV": {"r2SCAN": 0.09, "HSE06": 0.17}, "electron_barrier_shift_eV": {"r2SCAN": 0.09, "HSE06": 0.11}}, {"relaxed_in": "r2SCAN", "place": "the interior of TiSi", "sort": "in place of Ti", "height_over_the_boundary_A": 7.2, "neighbours": "7 Si at 2.45 to 2.89 Å and 7 Ti at 3.12 to 3.39 Å", "replaces_atom": 177, "counts_as_the_interface": false, "energy_eV": {"r2SCAN": 0.98, "HSE06": 1.01}}, {"relaxed_in": "r2SCAN", "place": "the interior of TiSi", "sort": "in place of Ti", "height_over_the_boundary_A": 9.2, "neighbours": "7 Si at 2.43 to 2.96 Å and 7 Ti at 3.13 to 3.42 Å", "replaces_atom": 188, "counts_as_the_interface": false, "energy_eV": {"r2SCAN": 1.1}}], "change_in_an_electrons_potential_energy": {"about": "In r²SCAN, with the dopant on that lowest site: the median over the other atoms in slices of 4 Å, against the deep atoms of Si.", "height_over_the_boundary_A": [-29, -26, -22, -18, -14, -10, -6, -2, 2, 6, 10, 14, 16], "eV": [0.0, 0.0, 0.0, 0.0, 0.0, 0.0, 0.0, -0.02, -0.08, -0.04, -0.04, -0.04, -0.04]}, "structures": {"about": "Cartesian positions in Å, both relaxed in r²SCAN. The doped one has the lowest site at the interface, and began from PET-MAD's relaxed structure. Atoms count from 1.", "cell": [[-7.6993, 0.0, 0.0], [-3.8496, -11.5489, 0.0], [0.0, 0.0, 59.9851]], "boundary_z": 36.85, "held_atoms": [1, 2, 9, 10, 17, 18, 25, 26, 33, 34, 41, 42, 49, 50, 51, 52, 53, 54, 55, 56, 57, 58, 59, 60, 201, 202, 203, 204, 205, 206, 208, 209, 235, 236, 237, 238, 239, 240, 242, 243], "clean": ["Si -3.858 -9.931 7.873", "Si -5.783 -1.884 9.159", "Si -9.633 -11.512 10.518", "Si -3.859 -3.852 11.878", "Si -3.859 -1.927 13.238", "Si -1.934 -5.774 14.599", "Si -1.934 -3.849 15.960", "Si -7.708 -7.699 17.322", "Si -3.858 -6.081 7.873", "Si -9.633 -9.583 9.159", "Si -9.633 -7.663 10.518", "Si -3.859 -0.001 11.878", "Si -7.708 -9.625 13.238", "Si -1.934 -1.924 14.599", "Si -5.784 -11.548 15.958", "Si -7.708 -3.849 17.321", "Si -7.708 -9.932 7.874", "Si -1.934 -1.884 9.160", "Si -5.783 -11.512 10.518", "Si -7.708 -3.851 11.878", "Si -7.708 -1.927 13.238", "Si -5.784 -5.774 14.599", "Si -5.784 -3.849 15.959", "Si -3.859 -7.699 17.322", "Si -7.708 -6.081 7.873", "Si -5.783 -9.584 9.159", "Si -5.783 -7.663 10.518", "Si -0.009 -0.001 11.878", "Si -3.859 -9.625 13.238", "Si -5.783 -1.924 14.598", "Si -9.633 -11.548 15.958", "Si -3.859 -3.849 17.321", "Si -7.708 -2.232 7.874", "Si -5.783 -5.734 9.159", "Si -5.783 -3.814 10.518", "Si -3.859 -7.701 11.877", "Si -3.859 -5.776 13.238", "Si -9.633 -9.622 14.599", "Si -9.633 -7.698 15.961", "Si -7.709 -11.548 17.319", "Si -3.858 -2.232 7.874", "Si -1.933 -5.734 9.159", "Si -1.934 -3.813 10.518", "Si -7.708 -7.701 11.877", "Si -7.708 -5.776 13.238", "Si -5.784 -9.622 14.599", "Si -5.784 -7.698 15.960", "Si -3.859 -11.548 17.318", "H -3.858 -11.405 7.670", "H -3.859 -9.365 6.500", "H -3.858 -5.515 6.500", "H -3.858 -7.554 7.671", "H -7.708 -9.365 6.501", "H -7.708 -11.405 7.671", "H -7.708 -7.554 7.670", "H -7.708 -5.514 6.500", "H -7.708 -3.705 7.672", "H -7.708 -1.666 6.501", "H -3.858 -1.666 6.501", "H -3.858 -3.705 7.672", "Si -7.708 -5.774 18.683", "Si -5.784 -9.627 20.043", "Si -5.783 -7.702 21.402", "Si -0.009 -0.003 22.768", "Si -3.858 -9.627 24.128", "Si -5.785 -1.927 25.503", "Si -5.781 -0.001 26.867", "Si -3.852 -3.879 28.206", "Si -7.708 -1.923 18.679", "Si -5.783 -5.774 20.045", "Si -5.784 -3.845 21.402", "Si -3.859 -7.702 22.764", "Si -3.860 -5.769 24.112", "Si -9.632 -9.630 25.491", "Si -9.638 -7.693 26.830", "Si -7.702 -11.546 28.231", "Si -3.859 -5.773 18.683", "Si -9.634 -9.626 20.043", "Si -9.633 -7.701 21.402", "Si -3.860 -0.003 22.767", "Si -7.709 -9.627 24.127", "Si -1.935 -1.923 25.498", "Si -5.781 -11.544 26.862", "Si -7.721 -3.861 28.213", "Si -3.859 -1.923 18.679", "Si -1.934 -5.773 20.044", "Si -1.934 -3.844 21.401", "Si -7.708 -7.703 22.762", "Si -7.708 -5.773 24.112", "Si -5.784 -9.626 25.488", "Si -5.784 -7.685 26.825", "Si -3.857 -11.543 28.232", "Si -7.709 -9.625 18.682", "Si -1.934 -1.922 20.039", "Si -1.934 -0.002 21.406", "Si -7.709 -3.843 22.763", "Si -7.708 -1.925 24.136", "Si -5.784 -5.766 25.470", "Si -5.787 -3.861 26.856", "Si -3.865 -7.692 28.187", "Si -3.859 -9.625 18.681", "Si -5.784 -1.923 20.040", "Si -5.785 -0.001 21.405", "Si -3.859 -3.842 22.761", "Si -3.861 -1.923 24.135", "Si -1.934 -5.775 25.467", "Si -1.935 -3.863 26.839", "Si -7.708 -7.675 28.177", "Si -3.834 -1.960 29.558", "Si -1.946 -5.809 30.969", "Si -1.917 -3.900 32.336", "Si -7.688 -7.703 33.789", "Si -7.536 -5.810 35.227", "Si -4.627 -9.305 37.504", "Si -7.704 -9.576 29.544", "Si -1.930 -1.958 30.955", "Si -5.820 -11.521 32.233", "Si -7.665 -3.937 33.686", "Si -7.725 -1.875 34.763", "Si -5.546 -5.709 36.749", "Si -7.713 -1.939 29.573", "Si -5.799 -5.791 30.933", "Si -5.770 -3.879 32.291", "Si -3.909 -7.658 33.743", "Si -3.757 -5.735 35.166", "Si -9.731 -9.607 36.410", "Si -3.865 -9.591 29.568", "Si -5.763 -1.968 30.894", "Si -9.607 -11.525 32.125", "Si -3.862 -3.886 33.678", "Si -3.902 -1.893 34.922", "Si -1.785 -5.181 36.422", "Si -3.862 -5.800 29.585", "Si -9.621 -9.547 30.902", "Si -9.637 -7.700 32.403", "Si -7.779 -11.535 33.571", "Si -7.758 -9.695 35.081", "Si -1.911 -1.661 36.153", "Si -7.728 -5.784 29.582", "Si -5.798 -9.578 30.922", "Si -5.808 -7.680 32.344", "Si -11.512 -11.526 33.430", "Si -3.900 -9.708 34.920", "Si -5.879 -1.820 36.225", "Si -10.914 -11.506 37.156", "Ti -4.500 -7.218 38.788", "Ti -10.299 -9.972 39.094", "Ti -1.637 -0.213 38.438", "Ti -7.243 -9.142 38.001", "Si -5.168 -9.632 39.776", "Si -9.566 -7.716 37.968", "Si -8.085 -11.374 38.860", "Ti -6.217 -5.627 41.394", "Ti -4.461 -8.285 41.789", "Ti -7.342 -10.124 41.067", "Ti -9.154 -7.418 40.612", "Si -3.677 -6.067 40.881", "Si -6.653 -7.752 40.055", "Si -9.891 -9.631 41.631", "Ti -6.252 -1.584 38.875", "Ti -4.589 -4.208 39.148", "Ti -7.573 -6.041 38.372", "Ti -1.547 -3.304 38.162", "Si -7.106 -3.908 39.760", "Si -3.768 -2.017 38.203", "Si -6.699 -3.687 37.422", "Si -2.442 -5.573 38.844", "Ti -4.274 -11.388 41.417", "Ti -6.360 -2.520 41.804", "Ti -1.608 -4.359 41.050", "Ti -3.332 -1.653 40.736", "Si -5.553 -0.270 40.892", "Si -0.796 -1.966 40.119", "Si -4.127 -3.877 41.646", "Si -5.817 -10.706 36.060", "Si -7.009 -7.982 42.409", "Ti -8.041 -3.951 44.092", "Ti -6.277 -6.632 44.466", "Ti -9.178 -8.443 43.778", "Ti -3.259 -5.760 43.397", "Si -8.807 -6.306 45.092", "Si -5.502 -4.405 43.543", "Si -8.435 -6.089 42.733", "Si -4.030 -7.981 44.320", "Ti -2.165 -2.271 46.767", "Ti -8.088 -4.965 47.145", "Ti -3.293 -6.780 46.456", "Ti -5.072 -4.099 46.066", "Si -2.927 -4.641 47.770", "Si -7.316 -2.735 46.230", "Si -2.535 -4.412 45.436", "Si -5.842 -6.319 47.005", "Ti -3.985 -0.604 49.421", "Ti -2.210 -3.310 49.804", "Ti -5.107 -5.107 49.157", "Ti -6.876 -2.434 48.763", "Si -4.719 -2.963 50.497", "Si -1.430 -1.076 48.913", "Si -4.356 -2.752 48.125", "Si -7.660 -4.658 49.681", "Ti -9.635 -10.484 52.133", "Ti -4.007 -1.614 52.528", "Ti -6.910 -3.435 51.829", "Ti -0.989 -0.756 51.433", "Si -6.541 -1.296 53.156", "Si -7.087 -10.945 51.591", "Si -6.147 -1.068 50.814", "Si -1.759 -2.974 52.371", "Si -4.125 -10.956 53.485", "Si -1.207 -2.220 42.437", "Ti -6.129 -9.712 44.083", "Ti -0.489 -0.851 44.480", "Ti -3.399 -2.672 43.774", "Ti -9.024 -11.529 43.401", "Si -3.029 -0.530 45.101", "Si -3.569 -10.170 43.543", "Si -2.627 -0.305 42.766", "Si -5.946 -2.209 44.328", "Ti -7.948 -8.043 46.763", "Ti -6.158 -10.738 47.150", "Ti -5.216 -1.004 46.460", "Ti -10.848 -9.870 46.065", "Si -8.703 -10.412 47.772", "Si -5.394 -8.511 46.228", "Si -8.310 -10.184 45.439", "Si -7.762 -0.543 47.011", "Ti -9.760 -6.379 49.422", "Ti -7.983 -9.082 49.804", "Ti -10.882 -10.882 49.160", "Ti -4.953 -8.207 48.763", "Si -10.494 -8.737 50.497", "Si -7.205 -6.851 48.911", "Si -10.134 -8.525 48.124", "Si -5.734 -10.431 49.683", "Ti -3.860 -4.710 52.133", "Ti -9.781 -7.388 52.528", "Ti -4.986 -9.209 51.829", "Ti -6.764 -6.531 51.433", "Si -4.616 -7.071 53.156", "Si -9.012 -5.170 51.591", "Si -4.222 -6.841 50.812", "Si -7.533 -8.748 52.371", "Si -6.050 -5.181 53.485"], "doped": ["Si -3.858 -9.931 7.805", "Si -5.783 -1.884 9.092", "Si -9.638 -11.513 10.451", "Si -3.865 -3.856 11.811", "Si -3.869 -1.931 13.171", "Si -1.946 -5.781 14.534", "Si -1.950 -3.857 15.895", "Si -7.726 -7.710 17.258", "Si -3.858 -6.081 7.806", "Si -9.633 -9.583 9.091", "Si -9.638 -7.663 10.450", "Si -3.865 -0.005 11.811", "Si -7.719 -9.630 13.172", "Si -1.946 -1.931 14.533", "Si -5.800 -11.556 15.893", "Si -7.726 -3.860 17.256", "Si -7.708 -9.932 7.806", "Si -1.934 -1.884 9.092", "Si -5.789 -11.513 10.451", "Si -7.715 -3.855 11.811", "Si -7.719 -1.931 13.171", "Si -5.796 -5.781 14.534", "Si -5.800 -3.857 15.894", "Si -3.877 -7.709 17.257", "Si -7.708 -6.081 7.805", "Si -5.783 -9.583 9.091", "Si -5.789 -7.664 10.451", "Si -0.016 -0.005 11.811", "Si -3.869 -9.630 13.171", "Si -5.795 -1.931 14.533", "Si -9.649 -11.556 15.892", "Si -3.876 -3.860 17.256", "Si -7.708 -2.232 7.807", "Si -5.783 -5.734 9.091", "Si -5.789 -3.815 10.451", "Si -3.865 -7.704 11.811", "Si -3.869 -5.781 13.172", "Si -9.645 -9.629 14.533", "Si -9.649 -7.706 15.896", "Si -7.726 -11.559 17.254", "Si -3.858 -2.232 7.806", "Si -1.933 -5.733 9.091", "Si -1.939 -3.814 10.451", "Si -7.715 -7.704 11.811", "Si -7.719 -5.781 13.172", "Si -5.796 -9.629 14.533", "Si -5.800 -7.706 15.895", "Si -3.876 -11.559 17.253", "H -3.858 -11.404 7.602", "H -3.859 -9.365 6.432", "H -3.858 -5.515 6.433", "H -3.858 -7.554 7.603", "H -7.708 -9.365 6.433", "H -7.708 -11.405 7.603", "H -7.708 -7.554 7.602", "H -7.708 -5.514 6.432", "H -7.708 -3.705 7.604", "H -7.708 -1.666 6.433", "H -3.858 -1.666 6.433", "H -3.858 -3.705 7.604", "Si -7.730 -5.785 18.619", "Si -5.807 -9.642 19.978", "Si -5.811 -7.718 21.338", "Si -0.037 -0.020 22.707", "Si -3.890 -9.646 24.067", "Si -5.818 -1.948 25.442", "Si -5.816 -0.023 26.807", "Si -3.893 -3.903 28.147", "Si -7.730 -1.934 18.615", "Si -5.807 -5.788 19.981", "Si -5.812 -3.860 21.339", "Si -3.888 -7.722 22.699", "Si -3.894 -5.790 24.046", "Si -9.665 -9.650 25.431", "Si -9.675 -7.713 26.771", "Si -7.740 -11.572 28.174", "Si -3.881 -5.785 18.619", "Si -9.657 -9.640 19.978", "Si -9.661 -7.716 21.339", "Si -3.889 -0.019 22.705", "Si -7.741 -9.645 24.066", "Si -1.970 -1.943 25.436", "Si -5.818 -11.566 26.803", "Si -7.765 -3.893 28.139", "Si -3.881 -1.934 18.615", "Si -1.957 -5.787 19.981", "Si -1.961 -3.859 21.338", "Si -7.736 -7.721 22.699", "Si -7.742 -5.792 24.049", "Si -5.817 -9.646 25.428", "Si -5.822 -7.706 26.766", "Si -3.894 -11.567 28.172", "Si -7.730 -9.637 18.617", "Si -1.957 -1.936 19.976", "Si -1.961 -0.017 21.344", "Si -7.738 -3.861 22.700", "Si -7.741 -1.943 24.074", "Si -5.818 -5.789 25.406", "Si -5.825 -3.885 26.792", "Si -3.904 -7.711 28.128", "Si -3.881 -9.637 18.617", "Si -5.807 -1.936 19.976", "Si -5.812 -0.016 21.342", "Si -3.887 -3.859 22.699", "Si -3.894 -1.941 24.072", "Si -1.971 -5.798 25.402", "Si -1.979 -3.887 26.772", "Si -7.747 -7.699 28.120", "Si -3.882 -1.986 29.503", "Si -1.984 -5.835 30.917", "Si -1.947 -3.925 32.285", "Si -7.719 -7.745 33.744", "Si -7.549 -5.845 35.192", "Si -4.748 -9.298 37.469", "Si -7.748 -9.601 29.487", "Si -1.968 -1.991 30.887", "Si -5.878 -11.556 32.158", "Si -7.700 -3.960 33.651", "Si -7.789 -1.890 34.727", "Si -5.541 -5.698 36.706", "Si -7.761 -1.977 29.496", "Si -5.843 -5.808 30.876", "Si -5.807 -3.902 32.248", "Si -3.959 -7.673 33.679", "Si -3.773 -5.756 35.115", "Si -9.814 -9.547 36.290", "Si -3.907 -9.611 29.507", "Si -5.825 -2.005 30.826", "Si -9.699 -11.565 32.048", "Si -3.889 -3.904 33.630", "Si -3.944 -1.903 34.864", "Si -1.803 -5.234 36.396", "Si -3.901 -5.821 29.531", "Si -9.668 -9.573 30.846", "Si -9.674 -7.726 32.355", "Si -7.858 -11.584 33.451", "Si -7.864 -9.783 34.959", "Si -1.970 -1.633 36.127", "Si -7.770 -5.805 29.522", "Si -5.840 -9.601 30.862", "Si -5.855 -7.697 32.279", "Si -11.592 -11.541 33.390", "Si -4.021 -9.702 34.875", "Si -5.925 -1.805 36.159", "Si -10.877 -11.462 37.136", "Ti -4.497 -7.199 38.773", "Ti -10.321 -9.958 39.090", "Ti -1.600 -0.184 38.400", "Pd -7.261 -9.166 38.335", "Si -5.123 -9.630 39.807", "Si -9.496 -7.769 37.950", "Si -8.078 -11.364 38.906", "Ti -6.204 -5.591 41.402", "Ti -4.447 -8.266 41.797", "Ti -7.315 -10.124 41.144", "Ti -9.141 -7.417 40.593", "Si -3.663 -6.058 40.868", "Si -6.607 -7.722 40.110", "Si -9.877 -9.615 41.624", "Ti -6.225 -1.568 38.843", "Ti -4.556 -4.183 39.137", "Ti -7.552 -6.041 38.348", "Ti -1.549 -3.318 38.133", "Si -7.089 -3.904 39.735", "Si -3.742 -1.971 38.180", "Si -6.664 -3.683 37.401", "Si -2.431 -5.599 38.818", "Ti -4.242 -11.392 41.412", "Ti -6.341 -2.516 41.792", "Ti -1.593 -4.356 41.016", "Ti -3.316 -1.645 40.733", "Si -5.536 -0.263 40.882", "Si -0.782 -1.956 40.082", "Si -4.105 -3.869 41.639", "Si -5.958 -10.678 36.030", "Si -6.995 -7.955 42.426", "Ti -8.026 -3.940 44.086", "Ti -6.263 -6.611 44.479", "Ti -9.164 -8.433 43.778", "Ti -3.249 -5.756 43.390", "Si -8.796 -6.295 45.086", "Si -5.482 -4.389 43.543", "Si -8.427 -6.073 42.723", "Si -4.018 -7.975 44.321", "Ti -2.153 -2.269 46.766", "Ti -8.076 -4.959 47.145", "Ti -3.282 -6.775 46.455", "Ti -5.060 -4.094 46.064", "Si -2.919 -4.636 47.769", "Si -7.302 -2.729 46.225", "Si -2.522 -4.407 45.432", "Si -5.830 -6.314 47.008", "Ti -3.982 -0.603 49.420", "Ti -2.204 -3.307 49.803", "Ti -5.101 -5.105 49.158", "Ti -6.869 -2.433 48.761", "Si -4.716 -2.962 50.497", "Si -1.423 -1.072 48.911", "Si -4.348 -2.749 48.125", "Si -7.655 -4.657 49.682", "Ti -9.635 -10.484 52.133", "Ti -4.007 -1.614 52.528", "Ti -6.910 -3.435 51.829", "Ti -0.989 -0.756 51.433", "Si -6.541 -1.296 53.156", "Si -7.087 -10.945 51.591", "Si -6.145 -1.068 50.813", "Si -1.759 -2.974 52.371", "Si -4.125 -10.956 53.485", "Si -1.185 -2.220 42.416", "Ti -6.113 -9.707 44.069", "Ti -0.474 -0.850 44.476", "Ti -3.380 -2.665 43.766", "Ti -8.990 -11.520 43.387", "Si -3.014 -0.528 45.105", "Si -3.551 -10.166 43.536", "Si -2.597 -0.313 42.773", "Si -5.928 -2.197 44.322", "Ti -7.936 -8.037 46.757", "Ti -6.147 -10.732 47.151", "Ti -5.205 -0.999 46.461", "Ti -10.836 -9.865 46.060", "Si -8.694 -10.408 47.771", "Si -5.386 -8.505 46.223", "Si -8.296 -10.180 45.435", "Si -7.752 -0.539 47.009", "Ti -9.755 -6.377 49.420", "Ti -7.980 -9.080 49.805", "Ti -10.877 -10.879 49.160", "Ti -4.946 -8.206 48.760", "Si -10.492 -8.736 50.496", "Si -7.199 -6.849 48.909", "Si -10.126 -8.523 48.123", "Si -5.730 -10.430 49.683", "Ti -3.860 -4.710 52.133", "Ti -9.781 -7.388 52.528", "Ti -4.986 -9.209 51.829", "Ti -6.764 -6.531 51.433", "Si -4.616 -7.071 53.156", "Si -9.012 -5.170 51.591", "Si -4.220 -6.841 50.812", "Si -7.533 -8.748 52.371", "Si -6.050 -5.181 53.485"]}, "notes_on_the_results": {"warnings": ["At the interface r²SCAN puts Pd 0.52 eV lower in place of Si, so the main values aren't those of its lowest site."]}, "run_times": ["r²SCAN relaxation in our DFT code, 25 runs (243 to 244 atoms): 229 to 1,150 s each on 16 vCPUs (AMD EPYC).", "search of the dopant's sites with the learned potential PET-MAD (243 atoms): 722 s on 16 vCPUs (Intel Xeon).", "r²SCAN single point in our DFT code, 14 runs (2 to 244 atoms): 3 to 438 s each on 16 vCPUs (AMD EPYC).", "r²SCAN single point in our DFT code, 13 runs (243 to 486 atoms): 267 to 734 s each on 32 vCPUs (AMD EPYC).", "HSE06 single point in our DFT code, 5 runs (243 atoms): 233 to 447 s each on 60 vCPUs (AMD EPYC, Intel Xeon).", "HSE06 single point in our DFT code, 5 runs (243 atoms): 135 to 201 s each on 32 vCPUs (AMD EPYC, Intel Xeon).", "HSE06 single point in our DFT code (2 atoms): 7 s on 16 vCPUs (AMD EPYC).", "HSE06 single point in our DFT code (8 atoms): 90 s on 16 vCPUs (AMD EPYC).", "r²SCAN relaxation in our DFT code, 3 runs (486 atoms): 587 to 1,189 s each on 32 vCPUs (AMD EPYC).", "r²SCAN band edges of a bulk crystal in our DFT code, 2 runs (2 atoms): 5 s each on 16 vCPUs (AMD EPYC).", "HSE06 band edges of a bulk crystal in our DFT code (2 atoms): 7 s on 16 vCPUs (AMD EPYC)."]}